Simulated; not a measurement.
{"formula": "Y2Pt4Ga3", "space_group": "Cmce", "property": "orbital make-up of the electronic states", "method": {"name": "r²SCAN, with Löwdin's projections of the states", "program": "our DFT code", "known_error": "In our tests on 61 crystals, our DFT code and VASP agreed within 0.05 eV on a centre and 1 point on a share nine times in ten, but another choice of orbitals often changes a share by 10 to 60% of itself, and typically moves a centre by 0.1 eV, or by 0.3 for an early metal's d and 0.7 for a metal's p."}, "notes": ["Our DFT code projects the states on free atoms' orbitals, made orthogonal by Löwdin's method, and our own script averages over energy, so counts and shares are approximate.", "A shell's centre is the mean energy of the middle 80% of its filled states, over all its element's atoms, and its marks are the means around their 10% and 90% points. Its count includes its share of the bonds, so a formally empty shell has one too.", "Energies are from the Fermi level, and states are counted down to −12 eV, or −17 for Y 4d, Ga 4s and Ga 4p. A shell may have gaps between its marks, so its centre is a mean and needn't be a level. Weight in a distant band can pull a mark far out, and the centre too.", "Densities of states are of both spins, and are converged to about 5%, except beside narrow peaks and in dips. Those at the Fermi level are averaged over about 0.1 eV, so beside a steep edge they take in its tail.", "The rest of the states lies in shells that aren't named, such as most elements' outer s, or in no orbital, as between the atoms. Most metals' empty p shells aren't projected on, so their neighbours' counts and shares take in part of that weight.", "The d shell of Y is wide enough to take in part of the neighbours' states, so its weight in the filled states and at the Fermi level can be too high.", "These states are calculated without spin–orbit coupling, which would split Pt 5d."], "values": {"filled_shells": {"Y 4d": {"electrons_per_atom": 2.0, "centre_eV": -3.11, "lower_mark_eV": -6.9, "upper_mark_eV": -0.4}, "Pt 5d": {"electrons_per_atom": 9.0, "centre_eV": -3.76, "lower_mark_eV": -5.5, "upper_mark_eV": -2.2}, "Ga 4s": {"electrons_per_atom": 1.1, "centre_eV": -7.36, "lower_mark_eV": -9.7, "upper_mark_eV": -1.9}, "Ga 4p": {"electrons_per_atom": 2.3, "centre_eV": -3.88, "lower_mark_eV": -7.3, "upper_mark_eV": -0.7}}, "states_at_the_fermi_level_per_eV_per_atom": 0.45, "mean_states_per_eV_per_atom_in_ranges_from_the_fermi_level": {"−1.5 to 0 eV": 0.39, "−0.3 to 0 eV": 0.44, "0 to 0.3 eV": 0.45, "0 to 1.5 eV": 0.42}, "shares_at_the_fermi_level_percent": {"Y 4d": 32, "Ga 4p": 27, "Pt 5d": 22, "Ga 4s": 4, "the rest": 16}, "states_at_the_fermi_level_per_eV_per_atom_of_its_element": {"Y 4d": 0.65, "Pt 5d": 0.22, "Ga 4s": 0.054, "Ga 4p": 0.36}}, "structure": {"cell": {"a": 5.573, "b": 15.225, "c": 7.551}, "sites": [["Y", "8f", 0, 0.1069, 0.4089], ["Pt", "8e", 0.25, 0.4399, 0.25], ["Pt", "8f", 0, 0.1814, 0.0238], ["Ga", "4a", 0, 0, 0], ["Ga", "8e", 0.25, 0.269, 0.25]], "relaxed_in": "r²SCAN", "starting_structure": "a calculated one from the Alexandria database"}, "ground_state": {"method": "r²SCAN", "program": "our DFT code", "energy_above_hull_meV_per_atom": 6, "magnetic_order": "none"}, "notes_on_the_results": {"notes": ["Within 1.5 eV of the Fermi level the density of states, per eV and atom and averaged over about 0.1 eV, is highest (0.53) at +1.35 eV. Within 1.5 eV of the Fermi level it is lowest (0.24) at +0.95 eV."]}, "run_times": {"this_property": ["Our DFT code, r²SCAN single point with density of states (18 atoms, 245 k-points, 1,521-point k-mesh for the density of states): 81 s on 16 vCPUs (AMD EPYC)."]}}